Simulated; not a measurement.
{"formula": "ZnCo2Se4", "space_group": "Fd-3m", "property": "Seebeck coefficient against doping and temperature", "of": {"carriers": "holes"}, "method": {"name": "Boltzmann equation at a constant relaxation time, on r²SCAN's bands with spin–orbit coupling", "program": "The DFT code and BoltzTraP2 26.3.1", "known_error": "In our tests on 18 doped crystals with gaps under 1 eV in r²SCAN, it missed 76 measured coefficients by 24 μV/K in the median, and nine in ten by under 100."}, "notes": ["BoltzTraP2 interpolated the bands from 76 k-points that symmetry leaves distinct, and misses further points near the edges by about 1 meV.", "The undoped values hang on the gap, and the coefficient above all on the assumption that electrons and holes have the same relaxation time.", "Each mass is that of one parabolic band with as many holes and the same conductivity or Seebeck coefficient. Those are of the holes alone, and count the undoped crystal's own among them.", "While one sign of carrier conducts, the coefficient depends on how the relaxation time changes with energy, and not on its length. The second set of values has scattering in proportion to the density of states, which in doped crystals missed measurements by more, nearly always falling short, and sometimes had the wrong sign.", "The highest power factor is sought among the dopings of 10¹⁷ to 10²¹ per cm³ that give the coefficient the carriers' own sign, and leave the Fermi level within 0.5 eV of the gap.", "Doping only moves the Fermi level in the static crystal's bands, which is crude at 10²¹ per cm³. Phonon drag and polarons are left out, and whether the crystal can be so doped or so heated isn't calculated."], "caution": "Some of these results are doubtful; see the notes after them.", "values": {"net_doping_per_cm3": [1e+18, 1e+19, 1e+20, 1e+21], "seebeck_coefficient_microvolt_per_K": {"300 K": [541, 407, 213, 56], "600 K": [-142, 22, 267, 106], "900 K": [-122, -99, 98, 141]}, "seebeck_coefficient_with_scattering_by_density_of_states_microvolt_per_K": {"300 K": [516, 376, 186, 30], "600 K": [-28, 108, 237, 63], "900 K": [-6, 12, 141, 90]}, "conductivity_over_relaxation_time_1e18_per_ohm_m_s": {"300 K": [0.018, 0.17, 1.7, 18], "600 K": [0.51, 0.5, 1.8, 17], "900 K": [2.6, 2.6, 2.9, 16]}, "undoped_seebeck_coefficient_microvolt_per_K": {"300 K": -272, "600 K": -159, "900 K": -124}, "undoped_seebeck_coefficient_with_scattering_by_density_of_states_microvolt_per_K": {"300 K": -221, "600 K": -44, "900 K": -9}, "undoped_conductivity_over_relaxation_time_1e18_per_ohm_m_s": {"300 K": 0.0073, "600 K": 0.52, "900 K": 2.7}, "undoped_carriers_of_each_sign_per_cm3": {"300 K": 1.4e+17, "600 K": 1.1e+19, "900 K": 6e+19}, "fermi_level_below_the_valence_band_top_eV": {"300 K": [-0.12, -0.06, 0.01, 0.16], "600 K": [-0.16, -0.14, -0.04, 0.15], "900 K": [-0.15, -0.15, -0.09, 0.12]}, "conductivity_mass_in_electron_masses": {"300 K": [1.7, 1.7, 1.7, 1.6], "600 K": [1.6, 1.6, 1.6, 1.7], "900 K": [1.7, 1.7, 1.7, 1.8]}, "seebeck_mass_in_electron_masses": {"300 K": [2.4, 2.4, 2.3, 1.9], "600 K": [2.1, 2.1, 2.1, 1.9], "900 K": [2.0, 2.0, 2.0, 1.9]}, "highest_power_factor_over_relaxation_time_1e10_W_per_m_K2_s": {"300 K": 8.7, "600 K": 21, "900 K": 31}, "doping_at_that_power_factor_per_cm3": {"300 K": 2e+20, "600 K": 5e+20, "900 K": 1e+21}, "seebeck_coefficient_at_that_power_factor_microvolt_per_K": {"300 K": 144, "600 K": 148, "900 K": 143}, "gap_of_these_bands_eV": 0.34}, "structure": {"origin_choice": 2, "cell": {"a": 10.116}, "sites": [["Zn", "8a", 0.125, 0.125, 0.125], ["Co", "16d", 0.5, 0.5, 0.5], ["Se", "32e", 0.2644, 0.2644, 0.2644]], "relaxed_in": "r²SCAN", "starting_structure": "a calculated one from the Alexandria database"}, "ground_state": {"method": "r²SCAN", "program": "dft", "energy_above_hull_meV_per_atom": 24, "magnetic_order": "none"}, "notes_on_the_results": {"notes": ["The undoped crystal's own electrons and holes change the coefficient by 10 μV/K or more up to 10¹⁸ per cm³ at 300 K, up to 10²⁰ at 600 K and up to 10²⁰ at 900 K, and the second set's often at heavier doping and lower temperature too. Those values, of which some even have their sign reversed, hang on the gap, and on giving electrons and holes the same relaxation time. r²SCAN usually makes a gap too narrow. HSE06 gives these bands a gap of 0.91 eV.", "The bands have a gap of 0.34 eV, against a gap of 0.49 eV without spin–orbit coupling.", "Within 0.3 eV of their top, the valence bands have maxima at Γ (one valley, shared by 2 bands).", "The remaining notes are on the crystal's structure and ground state.", "In r²SCAN, a gap as narrow as this crystal's is often half the real one, or less."]}, "run_times": {"this_property": ["r²SCAN+SOC single point with band energies, 4 runs (14 atoms, 4×4×4 k-mesh): from 8 s (bands at 3 k-points) to 22 s (bands at 76 k-points) on 16 vCPUs (AMD EPYC), summing to 54 s.", "BoltzTraP2, band interpolation and Boltzmann transport (14 atoms, 13 bands, 76 irreducible k-points): 7 s on 4 vCPUs (Intel Xeon).", "BoltzTraP2, band interpolation and search for valleys (14 atoms, 13 bands, 76 irreducible k-points): 6 s on 4 vCPUs (Intel Xeon).", "Together these used 15 vCPU-minutes."]}}